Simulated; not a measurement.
{"material": "amorphous W₅₉Mo₃₃Ta₈", "nominal_atomic_percent": {"Mo": 33.0, "Ta": 8.0, "W": 59.0}, "how_its_cells_were_made": "The learned potential PET-MAD-S 1.6 cooled 6 melts of about 100 atoms (starting temperature 2900 to 3300 K) at 74 to 230 K/ps, with its pressure corrected to DFT's, to 45% of their starting temperature, and then to 300 K in a few ps. VASP, in r²SCAN at one k-point, without spin, then relaxed each glass's atoms and volume at 0 K. So fast a quench leaves more disorder than a real glass has, and the composition may really crystallise or unmix.", "cell": "Number 5 of 5. One cell's values scatter about the glass's.", "atoms_in_the_cell": {"Mo": 33, "Ta": 8, "W": 59}, "structure": {"method": "A learned potential's quench, relaxed in r²SCAN by VASP.", "cubic_cell_side_angstrom": 11.821, "positions_angstrom": {"Mo": [[4.36, 8.49, 6.43], [4.52, 2.26, 9.54], [5.13, 4.98, 2.72], [11.73, 9.99, 1.42], [8.0, 6.36, 10.33], [10.12, 4.2, 6.34], [0.1, 0.13, 8.56], [2.72, 3.31, 2.37], [6.66, 10.36, 0.06], [9.54, 8.92, 4.11], [7.3, 9.92, 2.91], [0.82, 2.63, 0.69], [10.46, 7.59, 2.06], [11.3, 8.02, 6.52], [3.72, 9.11, 8.96], [9.59, 3.11, 0.99], [3.86, 0.69, 4.27], [5.05, 8.3, 1.05], [8.11, 11.05, 5.56], [10.49, 0.71, 1.18], [5.83, 8.07, 10.11], [5.94, 0.85, 6.81], [5.93, 11.32, 9.41], [3.42, 1.92, 7.14], [2.86, 10.04, 4.52], [10.52, 10.99, 10.68], [9.11, 10.27, 0.99], [3.99, 6.42, 7.99], [6.82, 0.97, 4.04], [2.04, 2.27, 4.69], [6.8, 3.4, 0.01], [11.03, 2.07, 10.58], [5.11, 11.08, 2.16]], "Ta": [[1.06, 7.12, 9.25], [5.54, 3.96, 7.27], [3.17, 0.93, 0.89], [3.18, 6.25, 1.44], [0.65, 5.57, 7.03], [2.8, 11.71, 9.32], [7.33, 6.77, 3.04], [10.92, 5.59, 11.23]], "W": [[6.38, 9.77, 7.54], [6.95, 8.25, 5.25], [10.95, 1.37, 5.64], [11.45, 2.47, 2.92], [6.85, 6.94, 7.74], [7.32, 4.71, 5.11], [7.08, 2.24, 9.03], [1.68, 4.85, 11.34], [1.6, 7.87, 2.88], [2.61, 5.44, 3.95], [3.6, 6.7, 10.64], [2.21, 7.45, 5.68], [8.34, 0.8, 10.84], [8.83, 8.9, 7.12], [7.79, 8.08, 0.62], [9.07, 6.56, 5.76], [9.92, 6.59, 8.59], [1.92, 2.28, 10.06], [5.62, 0.93, 11.52], [1.02, 0.01, 11.57], [1.11, 0.26, 2.92], [1.53, 0.1, 6.1], [8.18, 4.63, 7.93], [0.3, 4.03, 4.84], [0.99, 7.49, 0.31], [11.61, 6.63, 4.39], [8.16, 9.3, 9.79], [6.0, 5.92, 0.42], [5.01, 6.11, 5.34], [9.86, 2.13, 8.27], [9.1, 2.37, 4.0], [5.24, 2.15, 2.1], [3.94, 10.19, 11.32], [10.93, 9.34, 8.73], [2.56, 10.07, 1.77], [7.7, 0.88, 1.63], [0.8, 2.59, 7.47], [3.95, 11.11, 6.95], [9.74, 4.97, 3.48], [10.77, 10.66, 6.28], [8.01, 2.23, 6.44], [0.37, 5.22, 2.02], [9.93, 11.54, 3.58], [4.97, 3.09, 4.72], [1.57, 9.59, 7.29], [2.8, 4.45, 8.92], [8.84, 5.65, 1.03], [4.02, 3.81, 11.75], [5.71, 4.95, 9.7], [10.42, 8.23, 11.17], [5.54, 10.49, 4.88], [7.33, 3.73, 2.56], [4.51, 8.09, 3.57], [1.28, 9.52, 10.4], [8.94, 3.87, 10.33], [0.33, 9.58, 4.28], [2.95, 4.4, 6.25], [8.77, 11.57, 8.24], [11.65, 4.24, 9.16]]}}, "density": {"method": "The volume that VASP's r²SCAN gave after the learned potential's quench.", "known_error": "Against 31 measured amorphous metals it was 3% high on average, and its root-mean-square error in a change was 9%.", "g_per_cm3": 15.5}, "resistivity": {"method": "Calculated by the Kubo–Greenwood formula, in r²SCAN without spin, by our plane-wave PAW DFT code, at 500 eV on a shifted 3×3×3 mesh. The formula's delta function is broadened to a half-width of 0.1 eV at 1/e of its height. The conductivity is averaged over the axes. The structure is VASP's relaxed one, with no thermal motion, so the temperature enters only by the Fermi function. Spin–orbit coupling, localisation beyond the cell, and a real sample's impurities, voids and surfaces are left out.", "known_error": "It narrowly missed our bar on 93 measured amorphous metals with under 40% of Mn, Fe and Co. It was about 10% low on average, and the root-mean-square error of the logarithm was 26% (32% among films), against 53% for one constant. By a split made afterwards, the 71 that are based on transition metals give 21% against 28%, with 83% of clearly different pairs in the right order, where our bar is 85%. All ten that measure over 300 µΩ cm came out at 0.4 to 0.7 of that. Only one of the 93 held nitrogen, and none was a boride or phosphide of an early transition metal.", "at_300_k_microohm_cm": 134.0, "at_other_broadenings_microohm_cm": {"0.05 eV": 136.0, "0.2 eV": 124.0, "0.4 eV": 120.0}, "notes_on_the_results": {"cautions": ["Among the checked alloys that were calculated at 100 to 200 µΩ cm, one constant did as well as this method (22%), so a small difference from another such alloy may not be real."]}}, "density_of_states": {"method": "Our sums over the same levels, in r²SCAN without spin, by our plane-wave PAW DFT code, each broadened by exp(−x²/s²) with s = 0.15 eV, and counting both spins.", "known_error": "It wasn't checked against measurements. A measured Sommerfeld coefficient is larger than the bare one, by the electrons' coupling to vibrations and spins.", "at_the_fermi_level_per_ev_and_atom": 0.76}, "run_times": ["r²SCAN ground state and Kubo–Greenwood sums in our DFT code (100 atoms): 336 s on 16 vCPUs (AMD EPYC)."]}